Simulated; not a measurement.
{"formula": "TaNb", "space_group": "P2_1/m", "property": "Bader charges", "method": {"name": "r²SCAN, with Bader's analysis of the density", "program": "our DFT code", "known_error": "In our tests on over 100 crystals, our DFT code's and VASP's mean charges of an element differed by 0.01 e in the median, and by about 0.3 e at most, in perchlorates, where our DFT code's match a calculation with all the electrons."}, "notes": ["A Bader charge is not an oxidation state: in a salt it's usually smaller, and in an alloy it also counts how the atoms share the space.", "Our own script averages the atoms' charges, and gives any maximum of the density on a bond between two like atoms of a non-metal or metalloid to those atoms.", "Electrons between the atoms, as in an electride, count as an atom's unless the density has a maximum there.", "The values leave out spin–orbit coupling."], "values": {"mean_charges_e": {"Ta": -0.1, "Nb": 0.1}, "mean_basin_volumes_Å3": {"Ta": 18.7, "Nb": 17.3}}, "structure": {"cell": {"a": 2.867, "b": 4.663, "c": 5.485, "beta": 100.18}, "sites": [["Ta", "2e", 0.1412, 0.25, 0.3763], ["Nb", "2e", 0.613, 0.25, 0.8756]], "relaxed_in": "r²SCAN", "starting_structure": "a calculated one from the Alexandria database"}, "ground_state": {"method": "r²SCAN", "program": "our DFT code", "energy_above_hull_meV_per_atom": 3, "magnetic_order": "none"}, "run_times": {"this_property": ["Our DFT code, r²SCAN single point with Bader charges (4 atoms, 2,880 k-points): 10 s on 16 vCPUs (AMD EPYC)."]}}